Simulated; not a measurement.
{"guest": "W", "face": "Al₃Ta(110)", "about": "W in place of Ta, from the face inwards. That bears on whether it gathers at the face of a growing film of Al3Ta, or is buried in it. The face was cut from the crystal with a = 3.85, c = 8.55 Å, with Al outermost.", "method": "Plane-wave PAW DFT in VASP 6.6.1, with its usual datasets at 450 eV. rev-vdW-DF2 made the structures, from the proposals of the learned potential PET-MAD. RPBE, BEEF-vdW and r²SCAN+rVV10 are single points on those, with all lengths scaled to each one's own lattice. The face is an ideal one, in a small cell with no other defect, and energies are electronic unless they say otherwise. The slab is Al42Ta12, 10.8 Å thick with its lowest 18 atoms held, in a cell of 0.70 nm² by 24.4 Å. Its k-mesh is 3×3 for structures and 4×4 shifted for energies, which are extrapolated from a Gaussian smearing of 0.2 eV, and have a dipole correction. The slab's runs have no spin, and each state was tested for a magnet from one start in rev-vdW-DF2. Against rev-vdW-DF2's, lengths are +0.9% in RPBE, +0.2% in BEEF-vdW, -0.5% in r²SCAN+rVV10. The guest is counted from solid W, and the atom that it replaces from solid Ta, which needn't be in equilibrium with this compound.", "search": "One Ta atom was replaced in each of 2 of its planes. At each site, PET-MAD relaxed 32 starts up to 1.5 Å off the site, and DFT the lowest one or two that stayed within 2.4 Å of it and left the other atoms on theirs. Any structure in which whole planes of the film had slid was set aside, even if lower, since these values are for the unfaulted film. The guest may be lower between the atoms, on top of the face, or where a neighbour has filled the site, none of which is sought here, and nor is any barrier.", "known_errors": ["Our check against measurements, mostly quoted ones, had only lone atoms in pure metals, with no halogen and only two on a lattice site. It added the interstitials' zero-point energies. For the deepest H's energy against the enthalpy of solution in the bulk, in 14 cases (H), rev-vdW-DF2 was off by a mean 0.11 eV (24% of their mean size), and by 21% in the changes between them, which met our mark. The first figure is 42% in RPBE, 52% in BEEF-vdW and 23% in r²SCAN+rVV10. For the face's state against the deepest, beside the enthalpy of segregation, in 15 cases (C, S, Si and H), rev-vdW-DF2 was off by a mean 0.29 eV (23% of their mean size), and by 56% in the changes between them, which missed our mark. The first figure is 25% in RPBE, 25% in BEEF-vdW and 30% in r²SCAN+rVV10. Those on a lattice site were off by 0.70 eV (50%) and 0.75 eV (79%), against measurements that we had marked beforehand as weak.", "In random samples, the differences between a case's states and tops moved by a mean 0.01 eV (1% of their mean size) and at most 0.10 eV, in 174 cases, with two more k-points each way in rev-vdW-DF2. Lone atoms' formation energies then moved by a mean 0.01 eV (1% of their mean size) and at most 0.14 eV, in 171 cases. The Bader charges' grid wasn't tested.", "Our DFT code, a second code with its own datasets, differed on the energies between states and tops by a mean 0.02 eV (1% of their mean size) and at most 0.14 eV, in 122 cases, and in r²SCAN+rVV10 by a mean 0.02 eV (1% of their mean size) and at most 0.15 eV, in 122 cases. It didn't repeat the formation energies.", "On lattice sites, a larger slab moved those differences in rev-vdW-DF2 by a mean 0.11 eV (13% of their mean size) and at most 0.53 eV, in 18 cases, and the formation energies by a mean 0.09 eV (5% of their mean size) and at most 0.59 eV, in 20 cases.", "Between the atoms, a larger slab moved those differences in rev-vdW-DF2 by a mean 0.08 eV (4% of their mean size) and at most 0.37 eV, in 9 cases, and the formation energies by a mean 0.05 eV (4% of their mean size) and at most 0.20 eV, in 9 cases.", "With three times the starts, on the same potential, 1 of 119 states and 1 of 15 tops were new or over 0.05 eV lower."], "sites": [{"site_under_the_outermost_atoms_Å": 1.3, "the_guest_lies": "in the site", "formation_energy_eV": {"rev-vdW-DF2": 0.68, "RPBE": 0.7, "BEEF-vdW": 0.67, "r²SCAN+rVV10": 0.74, "range": "0.07 eV, 10% of their mean size", "signs": "agree"}, "energy_over_that_at_4.0_Å_eV": {"rev-vdW-DF2": 0.08, "RPBE": 0.08, "BEEF-vdW": 0.08, "r²SCAN+rVV10": 0.09, "range": "0.01 eV, of values near zero", "signs": "agree"}, "in_rev-vdW-DF2": {"move_off_the_site_Å": 0.08, "height_over_the_clean_face's_outermost_atoms_Å": -1.34, "nearest_neighbours_Å": {"Al": [2.62, 2.72, 2.72, 2.83, 2.83, 2.83, 2.83, 2.84, 2.84, 2.84, 2.84]}, "bader_charge_e": -2.37, "largest_move_of_a_film_atom_Å": 0.04, "it_and_its_neighbours_Å": "W 0.00 0.00 -1.34; Al 0.00 0.00 -3.97; Al 0.00 2.70 -1.07; Al 0.00 -2.70 -1.07; Al 2.11 1.34 -0.01; Al 2.11 -1.34 -0.01; Al -2.11 1.34 -0.01; Al -2.11 -1.34 -0.01; Al -2.13 1.36 -2.64; Al -2.13 -1.36 -2.64; Al 2.13 -1.36 -2.64; Al 2.13 1.36 -2.64"}}, {"site_under_the_outermost_atoms_Å": 4.0, "the_guest_lies": "in the site", "formation_energy_eV": {"rev-vdW-DF2": 0.6, "RPBE": 0.62, "BEEF-vdW": 0.59, "r²SCAN+rVV10": 0.64, "range": "0.05 eV, 8% of their mean size", "signs": "agree"}, "in_rev-vdW-DF2": {"move_off_the_site_Å": 0.02, "height_over_the_clean_face's_outermost_atoms_Å": -3.99, "nearest_neighbours_Å": {"Al": [2.69, 2.7, 2.7, 2.86, 2.86, 2.86, 2.86, 2.87, 2.87, 2.87, 2.87, 2.91]}, "bader_charge_e": -2.38, "largest_move_of_a_film_atom_Å": 0.03, "it_and_its_neighbours_Å": "W 0.00 0.00 -3.99; Al 0.00 0.00 -6.68; Al 0.00 2.70 -3.98; Al 0.00 -2.70 -3.98; Al 2.13 1.35 -2.65; Al 2.13 -1.35 -2.65; Al -2.13 -1.35 -2.65; Al -2.13 1.35 -2.65; Al -2.13 -1.36 -5.35; Al -2.13 1.36 -5.35; Al 2.14 1.36 -5.35; Al 2.14 -1.36 -5.35; Al 0.00 0.00 -1.08"}}], "run_times": ["rev-vdW-DF2 single points on a crystal at several volumes in VASP, 3 runs (1 to 4 atoms): 398 to 444 s each on 16 vCPUs (AMD EPYC).", "RPBE single points on a crystal at several volumes in VASP, 3 runs (1 to 4 atoms): 21 to 73 s each on 16 vCPUs (AMD EPYC).", "BEEF-vdW single points on a crystal at several volumes in VASP, 3 runs (1 to 4 atoms): 228 to 571 s each on 16 vCPUs (AMD EPYC, Intel Xeon).", "r²SCAN+rVV10 single points on a crystal at several volumes in VASP, 3 runs (1 to 4 atoms): 94 to 232 s each on 16 vCPUs (AMD EPYC).", "a search with the learned potential PET-MAD, 3 runs (54 atoms): 41 to 51 s each on 16 vCPUs (AMD EPYC).", "rev-vdW-DF2 relaxation of a slab in VASP, with the learned potential PET-MAD choosing the steps, 4 runs (54 atoms): 358 to 472 s each on 16 vCPUs (AMD EPYC, Intel Xeon).", "rev-vdW-DF2 single point on a slab in VASP, with Bader's charges by critic2, 3 runs (54 atoms): 219 to 369 s each on 16 vCPUs (AMD EPYC, Intel Xeon).", "RPBE, BEEF-vdW and r²SCAN+rVV10 single points on a slab in VASP, 3 runs (54 atoms): 1,260 to 1,933 s each on 16 vCPUs (AMD EPYC).", "rev-vdW-DF2 test for spin in VASP, 3 runs (54 atoms): 763 to 876 s each on 16 vCPUs (AMD EPYC)."]}